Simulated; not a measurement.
{"formula": "Ca3Ga2As4", "space_group": "Pnnm", "property": "elastic stiffness", "method": {"name": "r²SCAN, from the stresses under strains of about 1% with the atoms relaxed, at 0 K", "program": "dft", "known_error": "In our tests of r²SCAN on semiconductors and insulators without moments, the bulk modulus was typically 6% from the measured one (167 crystals), and the shear modulus 4%, mostly too high (57)."}, "notes": ["The constants are the independent ones, in Voigt's notation, with x along a and y in the plane of a and b.", "The first three moduli are a polycrystal's, as Hill's means of Reuss's and Voigt's bounds, and they give the sound speeds and the Debye temperature. The hydrostatic bulk modulus is a single crystal's, in the limit of zero pressure. The minimum conductivity is Cahill's estimate of what vibrations alone would carry in the same solid fully disordered, at high temperature, and isn't the crystal's.", "An elastically stable crystal can still have unstable vibrations."], "caution": "The crystal's structure or ground state is in some doubt; see the notes after the results.", "values": {"bulk_modulus_GPa": 51.4, "shear_modulus_GPa": 34.2, "young_modulus_GPa": 84.0, "poisson_ratio": 0.23, "elastically_stable": true, "elastic_constants_GPa": {"C11": 60.9, "C12": 31.6, "C13": 31.0, "C22": 108, "C23": 36.5, "C33": 118, "C44": 49.6, "C55": 38.3, "C66": 28.4}, "density_g_per_cm3": 4.31, "hydrostatic_bulk_modulus_GPa": 48.9, "bulk_modulus_bounds_GPa": [48.9, 53.9], "shear_modulus_bounds_GPa": [32.7, 35.8], "universal_anisotropy_index": 0.58, "bulk_over_shear_modulus": 1.5, "young_moduli_along_x_y_z_GPa": [47.7, 87.8, 97.2], "linear_compressibilities_along_x_y_z_per_TPa": [12.1, 4.36, 3.95], "longitudinal_sound_speed_km_per_s": 4.74, "transverse_sound_speed_km_per_s": 2.82, "mean_sound_speed_km_per_s": 3.12, "debye_temperature_K": 322, "minimum_lattice_thermal_conductivity_W_per_m_K": 0.7}, "structure": {"cell": {"a": 6.591, "b": 15.734, "c": 4.156}, "sites": [["Ca", "2a", 0, 0, 0], ["Ca", "4g", 0.2853, 0.1966, 0], ["Ga", "4g", 0.1329, 0.4142, 0], ["As", "4g", 0.2432, 0.8343, 0], ["As", "4g", 0.2379, 0.5665, 0]], "relaxed_in": "r²SCAN", "starting_structure": "a calculated one from the Alexandria database"}, "ground_state": {"method": "r²SCAN", "program": "dft", "energy_above_hull_meV_per_atom": 0, "magnetic_order": "none"}, "notes_on_the_results": {"notes": ["The remaining notes are on the crystal's structure and ground state.", "Learned potentials relaxed some other structures of this formula and put them higher, and DFT didn't calculate them, so one may still be lower.", "At its size, the gap in r²SCAN is typically 20 to 40% too narrow, by our tests, and can be under half the real one."]}, "run_times": {"this_property": ["r²SCAN relaxation in a fixed cell for the elastic constants, 7 runs (18 atoms, 120 k-points): from 16 s (2 steps) to 46 s (5 steps) on 16 vCPUs, summing to 4.0 min."]}}